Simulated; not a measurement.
{"formula": "AgCd2InS4", "space_group": "I-42m", "property": "point defect", "of": {"defect": "In on Cd's site"}, "method": {"name": "r²SCAN+rVV10 supercell at one k-point, searched from several starting structures in PBEsol, corrected for its size, and set against HSE06's band edges", "program": "VASP 6.6.1, with our DFT code for the band edges and the permittivity, and pydefect 0.10.1 for the correction", "known_error": "This sort of defect wasn't checked systematically, but donors' levels deeper than 0.1 eV were 0.4 eV from measured ones on average, and anion vacancies' 0.6 eV; formation energies were 0.5 eV off for Schottky and Frenkel pairs, nearly all in halides, and a like calculation of neutral oxygen vacancies was 0.8 eV off."}, "notes": ["Charges from +1 to −1 were calculated, in a supercell of 48 atoms whose images lie 10.9 Å apart. There, at one mean-value k-point, away from Γ, VASP relaxed eight defect structures with PBEsol, and then, with r²SCAN+rVV10, the best at each charge that the defect held. A relaxation stops, often at its first step in the second functional, once it is predicted to gain under 4 meV more in the first or 8 meV in the second, and that gain is counted. One that runs out of steps may have up to 50 meV left. The size correction (after Kumagai and Oba) uses a static permittivity of 9.1 to 9.3 by axis.", "Only the nearest neighbours are listed, so longer bonds may be left out.", "The remaining notes are on the crystal's structure and ground state.", "r²SCAN+rVV10 puts Cu's and Ag's filled d levels too high, so such a compound's gap is typically 0.6 to 1.1 eV too narrow, and can close."], "caution": "Some of these results are doubtful; see the notes after them.", "structure": {"cell": {"a": 5.864, "c": 11.463}, "sites": [["Ag", "2a", 0, 0, 0], ["Cd", "4d", 0, 0.5, 0.25], ["In", "2b", 0, 0, 0.5], ["S", "8i", 0.2444, 0.2444, 0.377]], "relaxed_in": "r²SCAN+rVV10", "starting_structure": "a calculated one from the Alexandria database"}, "values": {"host_band_gap_eV": 1.76, "stable_charges": [1, 0], "transition_levels": [{"charges": "+1/0", "above_valence_band_eV": 1.74, "below_conduction_band_eV": 0.02, "kind": "shallow donor"}], "formation_energy_with_fermi_level_at_valence_band_top_eV": {"+1": -0.78, "0": 0.96}, "formation_energy_with_fermi_level_in_mid_gap_eV": 0.1, "growth_for_these_energies": {"favours_the_defect": "most", "chemical_potentials_from_elements_at_0_K_eV": {"In": -1.6, "Cd": -1.25}, "in_equilibrium_with": ["elemental Ag", "solid CdIn₂S₄ from the Materials Project"]}, "opposite_growth": {"chemical_potentials_from_elements_at_0_K_eV": {"In": -1.96, "Cd": -1.49}, "in_equilibrium_with": ["solid Ag₂S from the Materials Project", "solid CdS from the Materials Project", "solid AgS₂ (structure by analogy)"], "adds_to_formation_energy_eV": 0.12}}, "ground_state": {"method": "r²SCAN+rVV10", "program": "our DFT code", "energy_above_hull_meV_per_atom": 5, "magnetic_order": "none"}, "notes_on_the_results": {"notes": ["Aligned by the mean electrostatic potential, HSE06's valence-band top lies 0.43 eV below r²SCAN+rVV10's, and its conduction-band bottom 0.25 eV above r²SCAN+rVV10's, whose gap is 1.07 eV with the supercell's settings. Unless it is said below, a deep level stays put while those edges move, so its depth changes by that edge's shift.", "The level (+1/0) is shallow: no deeper state of its electron was found by a search that began in PBEsol, and a hydrogen-like model with a calculated band mass of 0.16 free-electron masses binds it by roughly 0.025 eV.", "At a charge of +1, it has 4 S at 2.47 Å, where Cd had 4 S at 2.53 Å.", "These energies put the crystal 5 meV per atom above its competing phases of other formulas, which is within the functional's error, so it is taken as level with them, which narrows the chemical potentials' range or fixes them.", "At a charge of −1 the extra electrons spread widely from each of the search's usual starting structures that settled in PBEsol, whose conduction band lies too low. So three distorted starting structures were relaxed again at a k-point where that band lies 0.65 eV higher. The lowest structure that kept those electrons localised was relaxed in r²SCAN+rVV10 at the usual k-point, and kept them there too.", "With the Fermi level at the valence-band top, the formation energy is 3.77 eV at a charge of −1. By these runs that charge is never stable, and in a larger cell the defect may not keep it.", "With the Fermi level less than 0.78 eV above the valence-band top its energy is below zero, so it would form until it had pushed the Fermi level back."]}, "run_times": {"this_property": ["Our DFT code, r²SCAN single point, 2 runs (8 atoms): 9 s (75 k-points) and 10 s (200 k-points) on 4 vCPUs (AMD EPYC).", "Our DFT code, r²SCAN single point with band energies, 3 runs (8 atoms): from 7 s (75 k-points, bands at 3 k-points) to 15 s (75 k-points, bands at 49 k-points) on 4 vCPUs (AMD EPYC), summing to 32 s.", "Our DFT code, HSE06 single point (8 atoms, 75 k-points): 25 s on 16 vCPUs (AMD EPYC).", "Our DFT code, r²SCAN DFPT Γ-point phonons, permittivity and Born charges with their ground state (8 atoms, 147 k-points, 8×8×8 k-mesh for the density and further k-points of its own for the field's response): 71 s on 16 vCPUs (AMD EPYC).", "pydefect, finite-size charge corrections, 11 runs: 2 to 3 s each on 4 vCPUs, summing to 29 s.", "Its runs, timed or not, include those on the perfect crystal, and any on an element, but not those behind its hull of competing phases."]}}